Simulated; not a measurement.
{"formula": "Sr2RhAu", "space_group": "P2_1/m", "property": "relaxed structure and formation energy", "method": {"name": "r²SCAN", "program": "dft", "known_error": "On alloys and other crystals with few anions or none in our tests, it missed measured formation enthalpies by 0.05 eV per atom and volumes by 1.5% on average. Its competing phases and elements may have used any of our builds. Put on one zero, their energies agreed within 0.13 meV per atom in nine of ten, but about one magnetic run in fifty ended in another state."}, "notes": ["A learned potential took the relaxation's first steps, and DFT finished it. No distortion of lower symmetry was looked for, except any that an order of spins or orbitals brings, so the crystal may be unstable against one.", "The values with spin–orbit coupling rest on a further run, with no atom moved. All the others leave it out.", "The hull is built from a list of measured and predicted phases of these elements, in the same method. Most of those were relaxed by a learned potential and then loosely by DFT, which in a few left the potential's cell as it was.", "In our tests the cohesive energies of 22 transition metals missed by 0.4 eV per atom on average, and a compound carries its elements' errors in proportion.", "The states at the Fermi level are averaged over about 0.1 eV.", "A label such as Sr1 counts that element's sites, in the structure's order.", "The formation energy is relative to fcc Sr (ferromagnetic in r²SCAN, unlike the real metal; the moments lower that metal by about 8 meV per Sr atom), fcc Rh and fcc Au."], "structure": {"cell": {"a": 6.059, "b": 4.482, "c": 8.589, "beta": 109.96}, "sites": [["Sr", "2e", 0.201, 0.25, 0.4245], ["Sr", "2e", 0.7202, 0.25, 0.9346], ["Rh", "2e", 0.1539, 0.25, 0.7812], ["Au", "2e", 0.6401, 0.25, 0.2855]], "relaxed_in": "r²SCAN", "before_relaxation": {"source": "a calculated one from the Alexandria database", "space_group": "P2_1/m", "cell": {"a": 6.105, "b": 4.522, "c": 8.62, "beta": 110.2}, "sites": [["Sr", "2e", 0.2006, 0.25, 0.4242], ["Sr", "2e", 0.721, 0.25, 0.9348], ["Rh", "2e", 0.15, 0.25, 0.7821], ["Au", "2e", 0.6383, 0.25, 0.2858]]}}, "values": {"formation_energy_eV_per_atom": -0.501, "energy_above_hull_meV_per_atom": 36, "cohesive_energy_eV_per_atom": 3.61, "band_gap_eV": 0.0, "states_at_fermi_level_per_eV_per_atom": 0.29, "unenhanced_sommerfeld_coefficient_mJ_per_K2_per_mol_of_atoms": 0.68, "density_g_per_cm3": 7.2, "volume_Å3_per_atom": 27.4, "magnetic_order": "none", "formation_energy_with_spin_orbit_eV_per_atom": -0.503, "band_gap_with_spin_orbit_eV": 0.0, "states_at_fermi_level_with_spin_orbit_per_eV_per_atom": 0.29, "dimensions_of_bonding": 3, "is_polar": false, "nearest_neighbours_Å": {"Rh–Au": 2.72, "Sr–Rh": 3.17}, "neighbours": {"Sr1": "3 Rh (1 at 3.17 and 2 at 3.19 Å), 4 Au (1 at 3.19, 2 at 3.24 and 1 at 3.27 Å) and 6 Sr (2 at 3.85, 2 at 3.97 and 2 at 4.08 Å)", "Sr2": "4 Rh (2 at 3.21, 1 at 3.23 and 1 at 3.32 Å), 3 Au (1 at 3.21 and 2 at 3.25 Å) and 6 Sr (2 at 3.90, 2 at 3.93 and 2 at 3.97 Å)", "Rh": "2 Au at 2.72 Å (111° apart) and 7 Sr at 3.17 to 3.32 Å", "Au": "2 Rh at 2.72 Å (111° apart) and 7 Sr at 3.19 to 3.27 Å"}, "lowest_mixture_of_other_formulas": [{"formula": "Sr3Au2", "space_group": "R-3", "share_of_atoms": 0.625, "formation_energy_eV_per_atom": -0.693, "structure_is_from": "the Materials Project"}, {"formula": "SrRh2", "space_group": "Fd-3m", "share_of_atoms": 0.375, "formation_energy_eV_per_atom": -0.278, "structure_is_from": "the Materials Project"}], "energy_above_that_mixture_meV_per_atom": 36}, "notes_on_the_results": {"notes": ["Another structure of this formula, one built by analogy with a form of Mg₂RhAu, in space group Fm-3m, lies 93 meV per atom above the crystal.", "No lower state came from starting with parallel or opposed spins.", "It has no gap, as the valence and conduction bands overlap, by at least 0.36 eV.", "With spin–orbit coupling it has no gap, as the valence and conduction bands overlap by at least 0.31 eV. Without it there is none, as they overlap by at least 0.36 eV. The two overlaps come from different k-points, so a change in them needn't all be the coupling's."]}, "run_times": {"relaxation_and_ground_state": ["The learned potential PET-MAD, first guess at the structure, which DFT may not use (8 atoms): 15 s on 4 vCPUs (AMD EPYC).", "r²SCAN single point, 8 runs (8 atoms): from 8 s (150 k-points, light settings) to 34 s (150 k-points, spin-polarised, light settings) on 4 vCPUs (AMD EPYC), summing to 2.1 min.", "r²SCAN single point, 5 runs: from 14 s (16 atoms, 75 k-points, spin-polarised, light settings) to 20 s (16 atoms, 72 k-points, spin-polarised, light settings) on 16 vCPUs (AMD EPYC), summing to 79 s.", "r²SCAN relaxation (8 atoms, 200 k-points, 6 steps): 14 s on 16 vCPUs (AMD EPYC).", "r²SCAN single point with band energies (8 atoms, 240 k-points, bands at 306 k-points): 14 s on 16 vCPUs (AMD EPYC).", "r²SCAN single point with band energies, 2 runs (8 atoms, 240 k-points): 21 s (bands at 39 k-points) and 22 s (bands at 30 k-points) on 4 vCPUs (AMD EPYC).", "r²SCAN single point with density of states (8 atoms, 96 k-points, 768-point k-mesh for the density of states): 15 s on 16 vCPUs (AMD EPYC).", "r²SCAN+SOC single point with density of states (8 atoms, 96 k-points, 768-point k-mesh for the density of states): 36 s on 16 vCPUs (AMD EPYC).", "r²SCAN+SOC single point with band energies (8 atoms, 96 k-points, bands at 16 k-points): 15 s on 16 vCPUs (AMD EPYC).", "Together these used 58 vCPU-minutes."]}}